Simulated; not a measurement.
{"formula": "Na3AgCl4", "space_group": "I4/mmm", "property": "orbital make-up of the electronic states", "method": {"name": "r²SCAN, with Löwdin's projections of the states", "program": "our DFT code", "known_error": "In our tests on 61 crystals, our DFT code and VASP agreed within 0.05 eV on a centre and 1 point on a share nine times in ten, but another choice of orbitals often changes a share by 10 to 60% of itself, and typically moves a centre by 0.1 eV, or by 0.3 for an early metal's d and 0.7 for a metal's p."}, "notes": ["Our DFT code projects the states on free atoms' orbitals, made orthogonal by Löwdin's method, and our own script averages over energy, so counts and shares are approximate.", "A shell's centre is the mean energy of the middle 80% of its filled states, over all its element's atoms, and its marks are the means around their 10% and 90% points. Its count includes its share of the bonds, so a formally empty shell has one too.", "Energies are from the valence-band top, and states are counted down to −12 eV, or −17 for Cl 3p. A shell may have gaps between its marks, so its centre is a mean and needn't be a level. Weight in a distant band can pull a mark far out, and the centre too.", "The shares of the highest filled and the lowest empty state are means over any states that are degenerate with them. Those within 0.3 eV can differ, since a flatter band nearby can outweigh that state.", "The remaining notes are on the crystal's structure and ground state.", "r²SCAN puts Cu's and Ag's filled d levels too high, so such a compound's gap is typically 1 to 2 eV too narrow, and can close."], "caution": "Some of these results are doubtful; see the notes after them.", "values": {"filled_shells": {"Ag 4d": {"electrons_per_atom": 9.9, "centre_eV": -2.11, "lower_mark_eV": -3.7, "upper_mark_eV": -0.9}, "Cl 3p": {"electrons_per_atom": 5.7, "centre_eV": -2.92, "lower_mark_eV": -3.9, "upper_mark_eV": -1.7}}, "shares_within_0.3_eV_of_the_valence_band_top_percent": {"Ag 4d": 51, "Cl 3p": 48, "the rest": 1}, "shares_within_0.3_eV_of_the_conduction_band_bottom_percent": {"Cl 3p": 6, "the rest": 93}, "shares_of_the_highest_filled_state_percent": {"Ag 4d": 50, "Cl 3p": 50}, "shares_of_the_lowest_empty_state_percent": {"Cl 3p": 4, "the rest": 96}}, "structure": {"cell": {"a": 5.588, "c": 11.186}, "sites": [["Na", "2a", 0, 0, 0], ["Na", "4d", 0, 0.5, 0.25], ["Ag", "2b", 0, 0, 0.5], ["Cl", "4c", 0, 0.5, 0], ["Cl", "4e", 0, 0, 0.2509]], "relaxed_in": "r²SCAN", "starting_structure": "a calculated one from the Alexandria database"}, "ground_state": {"method": "r²SCAN", "program": "our DFT code", "energy_above_hull_meV_per_atom": 1, "magnetic_order": "none"}, "notes_on_the_results": {"notes": ["The rest of the states lies in shells that aren't named, such as most elements' outer s, or in no orbital, as between the atoms. At the conduction-band bottom it is so large that the named shells are a poor description. Most metals' empty p shells aren't projected on, so their neighbours' counts and shares take in part of that weight."]}, "run_times": {"this_property": ["Our DFT code, r²SCAN single point with density of states (8 atoms, 5×5×5 k-mesh, 11×11×11 k-mesh for the density of states): 7 s on 16 vCPUs (Intel Xeon)."]}}